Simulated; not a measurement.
{"formula": "Ba2RhCuN", "space_group": "P4/mmm", "property": "Bader charges", "method": {"name": "r²SCAN+rVV10, with Bader's analysis of the density", "program": "our DFT code", "known_error": "In our tests on over 100 crystals, our DFT code's and VASP's mean charges of an element differed by 0.01 e in the median, and by about 0.3 e at most, in perchlorates, where our DFT code's match a calculation with all the electrons."}, "notes": ["A Bader charge is not an oxidation state: in a salt it's usually smaller, and in an alloy it also counts how the atoms share the space.", "Our own script averages the atoms' charges, and gives any maximum of the density on a bond between two like atoms of a non-metal or metalloid to those atoms.", "Electrons between the atoms, as in an electride, count as an atom's unless the density has a maximum there."], "values": {"mean_charges_e": {"Ba": 1.21, "Rh": -0.29, "Cu": -0.84, "N": -1.29}, "mean_basin_volumes_Å3": {"Ba": 26.6, "Rh": 25.6, "Cu": 29.5, "N": 12.6}}, "structure": {"cell": {"a": 5.654, "c": 3.78}, "sites": [["Ba", "2e", 0, 0.5, 0.5], ["Rh", "1a", 0, 0, 0], ["Cu", "1c", 0.5, 0.5, 0], ["N", "1b", 0, 0, 0.5]], "relaxed_in": "r²SCAN+rVV10", "starting_structure": "a calculated one from the Alexandria database"}, "ground_state": {"method": "r²SCAN+rVV10", "program": "our DFT code", "energy_above_hull_meV_per_atom": 60, "magnetic_order": "none"}, "run_times": {"this_property": ["Our DFT code, r²SCAN+rVV10 single point with Bader charges (5 atoms, 648 k-points): 15 s on 4 vCPUs (AMD EPYC)."]}}